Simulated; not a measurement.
{"formula": "Y3PtIn3Sn2", "space_group": "P-62m", "property": "orbital make-up of the electronic states", "method": {"name": "r²SCAN, with Löwdin's projections of the states", "program": "our DFT code", "known_error": "In our tests on 61 crystals, our DFT code and VASP agreed within 0.05 eV on a centre and 1 point on a share nine times in ten, but another choice of orbitals often changes a share by 10 to 60% of itself, and typically moves a centre by 0.1 eV, or by 0.3 for an early metal's d and 0.7 for a metal's p."}, "notes": ["Our DFT code projects the states on free atoms' orbitals, made orthogonal by Löwdin's method, and our own script averages over energy, so counts and shares are approximate.", "A shell's centre is the mean energy of the middle 80% of its filled states, over all its element's atoms, and its marks are the means around their 10% and 90% points. Its count includes its share of the bonds, so a formally empty shell has one too.", "Energies are from the Fermi level, and states are counted down to −12 eV, or −17 for Y 4d, In 5s, In 5p, Sn 5s and Sn 5p. A shell may have gaps between its marks, so its centre is a mean and needn't be a level. Weight in a distant band can pull a mark far out, and the centre too.", "Densities of states are of both spins, and are converged to about 5%, except beside narrow peaks and in dips. Those at the Fermi level are averaged over about 0.1 eV, so beside a steep edge they take in its tail.", "The rest of the states lies in shells that aren't named, such as most elements' outer s, or in no orbital, as between the atoms. Most metals' empty p shells aren't projected on, so their neighbours' counts and shares take in part of that weight.", "The d shell of Y is wide enough to take in part of the neighbours' states, so its weight in the filled states and at the Fermi level can be too high.", "These states are calculated without spin–orbit coupling, which would split In 5p, Pt 5d and Sn 5p."], "structure": {"cell": {"a": 7.586, "c": 4.404}, "sites": [["Y", "3f", 0.392, 0, 0], ["Pt", "1a", 0, 0, 0], ["In", "3g", 0.7641, 0, 0.5], ["Sn", "2d", "1/3", "2/3", 0.5]], "relaxed_in": "r²SCAN", "starting_structure": "a calculated one from the Alexandria database"}, "values": {"filled_shells": {"Y 4d": {"electrons_per_atom": 2.1, "centre_eV": -2.54, "lower_mark_eV": -6.8, "upper_mark_eV": -0.4}, "Pt 5d": {"electrons_per_atom": 9.0, "centre_eV": -3.89, "lower_mark_eV": -5.0, "upper_mark_eV": -2.7}, "In 5s": {"electrons_per_atom": 1.1, "centre_eV": -6.47, "lower_mark_eV": -9.4, "upper_mark_eV": -2.0}, "In 5p": {"electrons_per_atom": 2.2, "centre_eV": -3.7, "lower_mark_eV": -8.1, "upper_mark_eV": -1.1}, "Sn 5s": {"electrons_per_atom": 1.3, "centre_eV": -8.18, "lower_mark_eV": -9.6, "upper_mark_eV": -4.3}, "Sn 5p": {"electrons_per_atom": 3.0, "centre_eV": -3.03, "lower_mark_eV": -6.1, "upper_mark_eV": -1.4}}, "states_at_the_fermi_level_per_eV_per_atom": 0.49, "mean_states_per_eV_per_atom_in_ranges_from_the_fermi_level": {"−1.5 to 0 eV": 0.33, "−0.3 to 0 eV": 0.48, "0 to 0.3 eV": 0.63, "0 to 1.5 eV": 0.59}, "shares_at_the_fermi_level_percent": {"Y 4d": 48, "In 5p": 17, "Pt 5d": 10, "Sn 5p": 8, "In 5s": 7, "Sn 5s": 3, "the rest": 6}, "states_at_the_fermi_level_per_eV_per_atom_of_its_element": {"Y 4d": 0.72, "Pt 5d": 0.46, "In 5s": 0.11, "In 5p": 0.26, "Sn 5s": 0.056, "Sn 5p": 0.19}}, "ground_state": {"method": "r²SCAN", "program": "our DFT code", "energy_above_hull_meV_per_atom": 24, "magnetic_order": "none"}, "notes_on_the_results": {"notes": ["Within 1.5 eV of the Fermi level the density of states, per eV and atom and averaged over about 0.1 eV, is highest (0.75) at +1.25 eV. Within 1.5 eV of the Fermi level it is lowest (0.19) at −0.65 eV."]}, "run_times": {"this_property": ["Our DFT code, r²SCAN single point with density of states (9 atoms, 288 k-points, 1,500-point k-mesh for the density of states): 29 s on 16 vCPUs (Intel Xeon)."]}}